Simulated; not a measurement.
{"formula": "RaIr2O6", "space_group": "P-31m", "property": "relaxed structure and formation energy", "method": {"name": "r²SCAN", "program": "Our DFT code, and our DFT code for spin–orbit coupling, in r²SCAN's locally collinear form", "known_error": "On oxides and halides in our tests, it missed measured formation enthalpies by 0.07 eV per atom and volumes by 1% on average."}, "notes": ["A learned potential took the relaxation's first steps, and DFT finished it. No distortion of lower symmetry was looked for, except any that an order of spins or orbitals brings, so the crystal may be unstable against one.", "The values with spin–orbit coupling rest on a further run, with no atom moved and the spins started along c. All the others leave it out. In our tests on six compounds, our DFT code and VASP differed by 0.01 eV per atom on average in the coupling's effect on the formation energy.", "The hull is built from a list of measured and predicted phases of these elements, in the same method. Most of those were relaxed by a learned potential and then loosely by DFT, which in a few left the potential's cell as it was.", "In our tests the cohesive energies of 22 transition metals missed by 0.4 eV per atom on average, and a compound carries its elements' errors in proportion.", "The formation energy is relative to bcc Ra, fcc Ir and O₂ molecules.", "Nearly all the compounds of Ra from which the hull is built are copies of like elements' compounds, so a missing competing phase is likelier than usual.", "Radium has no stable isotope, so this crystal is radioactive.", "With spin–orbit coupling a gap in r²SCAN is usually too narrow, so it needn't be nearer the real one than the gap without.", "r²SCAN can choose the wrong magnetic order, or give one to a crystal that really has none."], "caution": "Some of these results are doubtful; see the notes after them.", "structure": {"cell": {"a": 5.326, "c": 5.734}, "sites": [["Ra", "1a", 0, 0, 0], ["Ir", "2d", "1/3", "2/3", 0.5], ["O", "6k", 0.3975, 0, 0.3118]], "relaxed_in": "r²SCAN", "before_relaxation": {"source": "a guess, made by putting other elements into another crystal's structure, with its cell estimated from like compounds, by learned potentials and a fit to DFT's volumes", "space_group": "P-31m", "cell": {"a": 5.356, "c": 5.633}, "sites": [["Ra", "1a", 0, 0, 0], ["Ir", "2d", "1/3", "2/3", 0.5], ["O", "6k", 0.3843, 0, 0.3141]]}}, "values": {"formation_energy_eV_per_atom": -1.385, "energy_above_hull_meV_per_atom": 0, "cohesive_energy_eV_per_atom": 5.02, "band_gap_eV": 0.13, "gap_is_direct": false, "least_direct_gap_eV": 0.19, "density_g_per_cm3": 8.33, "volume_Å3_per_atom": 15.65, "magnetic_order": "antiferromagnetic", "kind_of_order_is_decided_in_this_method": true, "net_moment_μB_per_formula_unit": 0.0, "formation_energy_with_spin_orbit_eV_per_atom": -1.424, "band_gap_with_spin_orbit_eV": 0.0, "dimensions_of_bonding": 3, "is_polar": false, "nearest_neighbours_Å": {"Ir–O": 1.96, "Ra–O": 2.77}, "neighbours": {"Ra": "6 O at 2.77 Å [RaO₆ octahedron, angles 83 to 97°; 6 more O at 3.67 Å]", "Ir": "6 O at 1.96 Å [IrO₆ octahedron, angles 76 to 101°]", "O": "2 Ir at 1.96 Å (104° apart) and 1 Ra at 2.77 Å"}, "shortest_distances_of_other_pairs_Å": {"Ir–Ir": 3.08}, "lowest_mixture_of_other_formulas": [{"formula": "Ra3Ir2O9", "space_group": "R-3c", "share_of_atoms": 0.518, "formation_energy_eV_per_atom": -1.855, "structure_is_by_analogy": true}, {"formula": "IrO2", "space_group": "P4_2/mnm", "share_of_atoms": 0.444, "formation_energy_eV_per_atom": -0.949, "structure_is_from": "the Materials Project"}, {"formula": "O2", "space_group": "C2/m", "share_of_atoms": 0.037, "formation_energy_eV_per_atom": -0.028, "structure_is_from": "the Materials Project"}], "energy_above_that_mixture_meV_per_atom": 0}, "notes_on_the_results": {"notes": ["Through its 6 O, Ra shares corners with 12 Ir. Through its 6 O, Ir shares edges with 3 Ir, and corners with 6 Ra.", "Another structure of this formula, one built by analogy with a form of BaIr₂O₆, in space group R3, lies 36 meV per atom above the crystal.", "The relaxed crystal is itself among the listed phases, one built by analogy with a form of BaIr₂O₆.", "The band gap is indirect, from A to a point near k = (0, 0, 0.24). At their nearest, the two edges' k-points lie 0.28 Å⁻¹ apart. The least direct gap lies at a point near k = (0, 0, 0.39). Here k is in the reciprocal axes of the conventional cell.", "With spin–orbit coupling it has no gap, as the valence and conduction bands overlap by at least 0.02 eV.", "Without a U, the gap in r²SCAN of a compound with moments on an open d shell can be several times too narrow.", "The moments vanish in a run with spin–orbit coupling, so the magnetic order that is given may exist only without it.", "The two runs' gaps are none with the coupling and 0.15 eV without it, where one under 0.05 eV counts as none. The run with the coupling was started afresh, and also from larger moments. The starts ended within 0.1 meV per atom of each other, and the first is given.", "With spin–orbit coupling, Ir's spin density can point many ways within each atom, and r²SCAN has no unique form for that. The run with it takes the locally collinear form, which follows the spin's direction at each point. The gap and Ir's spin can depend strongly on that choice, and on the code. The projected form, which is our DFT code's default and takes only the spin along one axis, tends to give narrower gaps, and the multicollinear form wider ones. None is known to be the most accurate. We haven't tested this form's energies or densities of states against another code."]}, "run_times": {"relaxation_and_ground_state": ["The learned potential PET-MAD, first guess at the structure, which DFT may not use (9 atoms): 17 s on 4 vCPUs (AMD EPYC).", "Our DFT code, r²SCAN single point, 11 runs: from 8 s (9 atoms, 150 k-points, light settings) to 1.7 min (9 atoms, 7×7×7 k-mesh, spin-polarised) on 4 vCPUs (Intel Xeon), summing to 6.6 min.", "Our DFT code, r²SCAN single point, 4 runs (18 atoms, spin-polarised, light settings): from 29 s (90 k-points) to 38 s (96 k-points) on 16 vCPUs (Intel Xeon), summing to 2.3 min.", "Our DFT code, r²SCAN relaxation, 4 runs (9 atoms): from 29 s (7×7×7 k-mesh, 7 steps) to 2.8 min (7×7×7 k-mesh, spin-polarised, 6 steps) on 16 vCPUs (Intel Xeon), summing to 6.7 min.", "Our DFT code, r²SCAN single point with band energies (9 atoms, 7×7×7 k-mesh, bands at 118 k-points, spin-polarised): 31 s on 16 vCPUs (Intel Xeon).", "Our DFT code, r²SCAN single point with band energies (9 atoms, 7×7×7 k-mesh, bands at 15 k-points, spin-polarised): 1.7 min on 4 vCPUs (Intel Xeon).", "Our DFT code, r²SCAN single point with band energies (9 atoms, 96 k-points, bands at 11 k-points, spin-polarised): 22 s on 4 vCPUs (Intel Xeon).", "Our DFT code, r²SCAN+SOC single point with band energies, 2 runs (9 atoms, 96 k-points, bands at 11 k-points, with a search for the band edges over many further k-points): 80 s to 2.4 min each on 4 vCPUs (Intel Xeon).", "Together these used 3.4 vCPU-hours."]}}